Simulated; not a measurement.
{"formula": "Ga2TeS2", "space_group": "Cc", "property": "orbital make-up of the electronic states", "method": {"name": "r²SCAN, with Löwdin's projections of the states", "program": "our DFT code", "known_error": "In our tests on 61 crystals, our DFT code and VASP agreed within 0.05 eV on a centre and 1 point on a share nine times in ten, but another choice of orbitals often changes a share by 10 to 60% of itself, and typically moves a centre by 0.1 eV, or by 0.3 for an early metal's d and 0.7 for a metal's p."}, "notes": ["Our DFT code projects the states on free atoms' orbitals, made orthogonal by Löwdin's method, and our own script averages over energy, so counts and shares are approximate.", "A shell's centre is the mean energy of the middle 80% of its filled states, over all its element's atoms, and its marks are the means around their 10% and 90% points. Its count includes its share of the bonds, so a formally empty shell has one too.", "Energies are from the valence-band top, and states are counted down to −17 eV. A shell may have gaps between its marks, so its centre is a mean and needn't be a level. Weight in a distant band can pull a mark far out, and the centre too.", "The shares of the highest filled and the lowest empty state are means over any states that are degenerate with them. Those within 0.3 eV can differ, since a flatter band nearby can outweigh that state.", "The rest of the states lies in shells that aren't named, such as most elements' outer s, or in no orbital, as between the atoms.", "These states are calculated without spin–orbit coupling, which would split Te 5p."], "caution": "The crystal's structure or ground state is in some doubt; see the notes after the results.", "structure": {"cell": {"a": 11.749, "b": 6.976, "c": 7.102, "beta": 120.39}, "sites": [["Ga", "4a", 0, 0.073, 0], ["Ga", "4a", 0.1628, 0.4174, 0.4807], ["Te", "4a", 0.218, 0.1032, 0.6861], ["S", "4a", 0.0417, 0.402, 0.1004], ["S", "4a", 0.369, 0.4304, 0.1209]], "relaxed_in": "r²SCAN", "starting_structure": "a calculated one from the Open Quantum Materials Database"}, "values": {"filled_shells": {"Ga 4s": {"electrons_per_atom": 1.0, "centre_eV": -8.14, "lower_mark_eV": -14.2, "upper_mark_eV": -4.3}, "Ga 4p": {"electrons_per_atom": 1.7, "centre_eV": null, "lower_mark_eV": null, "upper_mark_eV": -2.4}, "Te 5s": {"electrons_per_atom": 1.7, "centre_eV": -10.81, "lower_mark_eV": -11.7, "upper_mark_eV": -5.1}, "Te 5p": {"electrons_per_atom": 4.3, "centre_eV": -2.33, "lower_mark_eV": -5.4, "upper_mark_eV": -0.5}, "S 3p": {"electrons_per_atom": 4.5, "centre_eV": -4.12, "lower_mark_eV": -7.2, "upper_mark_eV": -2.1}}, "shares_within_0.3_eV_of_the_valence_band_top_percent": {"Te 5p": 78, "S 3p": 10, "Ga 4p": 6, "Ga 4s": 2, "Te 5s": 1, "the rest": 4}, "shares_within_0.3_eV_of_the_conduction_band_bottom_percent": {"Ga 4s": 42, "Te 5p": 16, "S 3p": 13, "Ga 4p": 11, "Te 5s": 1, "the rest": 18}, "shares_of_the_highest_filled_state_percent": {"Te 5p": 77, "S 3p": 12, "Ga 4p": 5, "Ga 4s": 3, "Te 5s": 1, "the rest": 3}, "shares_of_the_lowest_empty_state_percent": {"Ga 4s": 46, "Te 5p": 14, "Ga 4p": 11, "S 3p": 9, "Te 5s": 1, "the rest": 20}}, "ground_state": {"method": "r²SCAN", "program": "our DFT code", "energy_above_hull_meV_per_atom": 76, "magnetic_order": "none"}, "notes_on_the_results": {"notes": ["Part of Ga 4p lies far down, among the s bands, which pull its lower mark down to −14.0 eV, and can pull its centre too, which comes out at −6.53 eV, so neither is given as a value.", "The remaining notes are on the crystal's structure and ground state.", "The crystal lies 76 meV per atom above another structure of this formula, one from the Materials Project in space group I4_1md.", "Without spin–orbit coupling, a narrow gap in r²SCAN of a compound of Sb, Te, Hg or Tl can be too wide as well as too narrow."]}, "run_times": {"this_property": ["Our DFT code, r²SCAN single point with density of states (10 atoms, 5×5×5 k-mesh, 900-point k-mesh for the density of states): 28 s on 16 vCPUs (AMD EPYC)."]}}